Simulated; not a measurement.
{"material": "amorphous Y₀.₆Zr₀.₄O₁.₇ on GaN", "family": "amorphous insulators on GaN and silicon carbide", "design": {"channel": "GaN", "host": "Y", "guest": "Zr", "share": 0.4, "nitrogen": 0}, "what": "one cell of amorphous Y₀.₆Zr₀.₄O₁.₇", "formula": "Y22Zr15O63", "method": "Quenched from the melt with the learned potential PET-MAD, which also gave the vibrations, and relaxed with its cell in r²SCAN (our DFT code). The gap with vibrations is from one snapshot, so its difference from the gap at rest is noisy. A gap is at Γ. It passes over one filled level for every 20 anions, and up to as many empty ones that are spread over fewer than ten atoms. The optical permittivity is from r²SCAN in VASP.", "check_against_measurements": {"summary": "Barriers for holes were compared with 18 photoemission values from three groups, mostly of simple oxides on GaN. A change of insulator within one group's values was 0.63 eV off, against 1.03 eV for predicting no change, but among the metal oxides alone it was hardly better than predicting no change. Barriers for electrons failed the same check (1.6 eV off, no better than no change), and oxynitrides, the interface's own dipole and the other properties are unchecked.", "properties": {"barrier for holes": {"bar": "missed, with an error in a change of 0.63 eV, where 0.5 was allowed and predicting no change gives 1.03", "least_change_taken_as_resolved": "0.65 eV"}}, "failed": {"barrier for electrons": "an error in a change of 1.63 eV, against a bar of 0.50 and 1.60 for predicting no change"}}, "known_limit": "Against 12 measured cases on GaN and SiC, ten of this method's conduction edges were within about 0.8 eV, as often high as low. MgO's was about 3 eV too low, and that of an oxide of Al and Ti 1.5 eV too high. So a change in the barrier for electrons between insulators was no better than predicting none.", "caveats": ["By our own rule, a cell is partly crystallised if its cations' strongest Bragg peak is over half a perfect crystal's. Glassy ones have 0.15 to 0.4 of it, and some lie between.", "The hybrid's gaps of these glasses can miss those of real films by about 2 eV either way. Silica's is 9.9 eV against a measured 8.9 (Afanas'ev and Stesmans, 2000), and MgO's barriers on GaN are 2.3 eV for holes and 0.1 for electrons, against a measured 1.2 and 2.8 (Supardan and colleagues, 2019)."], "quench_ps": 14.1, "partly_crystallised": false, "density_g_cm3": 5.014, "optical_permittivity_zz": 3.938, "gap_ev": {"r2scan": 4.497, "hse06": 5.52, "dielectric_dependent_pbe0": 6.3, "dielectric_dependent_pbe0_with_vibrations": 5.709}, "cations": {"Y": {"anions_around": 6.455, "median_bond_angstrom": 2.302}, "Zr": {"anions_around": 6.067, "median_bond_angstrom": 2.102}}, "largest_force_left_ev_angstrom": 0.038, "structure_from_learned_potential": {"lattice_angstrom": [[11.296, 0.0, 0.0], [0.0, 11.296, 0.0], [0.0, 0.0, 11.296]], "sites_fractional": [["O", 0.3264, 0.8338, 0.9648], ["Y", 0.5104, 0.4328, 0.0734], ["Y", 0.3455, 0.7502, 0.1723], ["Y", 0.4106, 0.5559, 0.4145], ["O", 0.5928, 0.2626, 0.1619], ["O", 0.2469, 0.617, 0.5451], ["O", 0.4388, 0.0775, 0.5912], ["Y", 0.8391, 0.6303, 0.6277], ["Y", 0.2276, 0.9489, 0.8016], ["Zr", 0.6747, 0.3457, 0.3166], ["O", 0.1342, 0.8657, 0.4528], ["O", 0.6523, 0.4957, 0.2125], ["Y", 0.9659, 0.112, 0.8968], ["Zr", 0.473, 0.9466, 0.9713], ["O", 0.2566, 0.3981, 0.4539], ["O", 0.6176, 0.853, 0.0141], ["O", 0.7428, 0.0667, 0.639], ["O", 0.3233, 0.0709, 0.917], ["Y", 0.1093, 0.529, 0.4019], ["O", 0.7204, 0.041, 0.1907], ["Zr", 0.6121, 0.7771, 0.404], ["Y", 0.8034, 0.5792, 0.9352], ["O", 0.5724, 0.2711, 0.6796], ["O", 0.0849, 0.9537, 0.94], ["O", 0.9043, 0.9681, 0.7779], ["Zr", 0.2206, 0.4865, 0.1284], ["O", 0.4287, 0.6309, 0.7744], ["Zr", 0.5998, 0.0388, 0.5312], ["O", 0.9828, 0.6622, 0.2825], ["Y", 0.2841, 0.6582, 0.8964], ["O", 0.1176, 0.1214, 0.2107], ["O", 0.2475, 0.5974, 0.2778], ["Zr", 0.7641, 0.8851, 0.114], ["O", 0.7806, 0.7052, 0.4482], ["O", 0.6272, 0.5234, 0.9455], ["O", 0.572, 0.0966, 0.9365], ["O", 0.8743, 0.5324, 0.1245], ["Y", 0.2117, 0.0092, 0.0879], ["O", 0.0638, 0.2555, 0.8093], ["O", 0.1426, 0.1653, 0.4662], ["O", 0.9325, 0.2024, 0.607], ["Zr", 0.1119, 0.2357, 0.6289], ["Zr", 0.9255, 0.0225, 0.6038], ["O", 0.51, 0.9175, 0.7954], ["O", 0.4371, 0.4572, 0.6025], ["O", 0.9608, 0.6023, 0.8001], ["Y", 0.2618, 0.0145, 0.4928], ["O", 0.8903, 0.0016, 0.4316], ["O", 0.4051, 0.9725, 0.145], ["Y", 0.7075, 0.9633, 0.8161], ["O", 0.1419, 0.6435, 0.0437], ["O", 0.8101, 0.994, 0.9806], ["Zr", 0.0348, 0.75, 0.1359], ["O", 0.5622, 0.9502, 0.3751], ["O", 0.9615, 0.83, 0.6179], ["O", 0.1066, 0.4024, 0.0124], ["O", 0.7896, 0.4617, 0.4007], ["O", 0.462, 0.3561, 0.8978], ["O", 0.366, 0.1406, 0.3654], ["Y", 0.2213, 0.2565, 0.3073], ["O", 0.8929, 0.4037, 0.9357], ["O", 0.4732, 0.7132, 0.3038], ["O", 0.8362, 0.2819, 0.2394], ["O", 0.9021, 0.7602, 0.0061], ["O", 0.2968, 0.863, 0.6291], ["Y", 0.9423, 0.8145, 0.4048], ["Zr", 0.7926, 0.5883, 0.2773], ["Y", 0.4714, 0.7803, 0.6649], ["Zr", 0.9589, 0.8024, 0.8324], ["O", 0.3309, 0.358, 0.167], ["Y", 0.7248, 0.1745, 0.0371], ["Zr", 0.2692, 0.4637, 0.6478], ["O", 0.5314, 0.6663, 0.5185], ["Y", 0.4459, 0.2774, 0.517], ["O", 0.1373, 0.7705, 0.781], ["Y", 0.925, 0.0967, 0.2555], ["O", 0.0115, 0.6409, 0.5209], ["O", 0.5123, 0.3971, 0.3797], ["Y", 0.7655, 0.2749, 0.6881], ["O", 0.6259, 0.8671, 0.5741], ["O", 0.0861, 0.4057, 0.2444], ["Y", 0.5542, 0.4754, 0.7697], ["O", 0.7465, 0.4776, 0.7091], ["O", 0.2139, 0.4981, 0.8151], ["O", 0.7179, 0.7539, 0.2399], ["O", 0.0843, 0.4159, 0.6385], ["O", 0.7875, 0.7563, 0.7888], ["O", 0.2922, 0.2734, 0.6706], ["Zr", 0.9524, 0.368, 0.1106], ["O", 0.6188, 0.1879, 0.4197], ["O", 0.9317, 0.8973, 0.2084], ["O", 0.786, 0.1854, 0.8491], ["Y", 0.5205, 0.0945, 0.2529], ["Zr", 0.0458, 0.4333, 0.8376], ["Y", 0.4408, 0.1958, 0.8101], ["O", 0.1762, 0.8465, 0.1826], ["O", 0.1172, 0.0454, 0.6667], ["O", 0.3694, 0.5809, 0.0618], ["O", 0.9293, 0.1904, 0.0655], ["Zr", 0.1391, 0.7583, 0.593]]}, "structure_after_r2scan": {"lattice_angstrom": [[11.185, 0.033, -0.032], [0.033, 11.318, 0.262], [-0.032, 0.262, 11.339]], "sites_fractional": [["O", 0.3292, 0.8271, 0.9668], ["Y", 0.5101, 0.4331, 0.0699], ["Y", 0.3459, 0.7452, 0.17], ["Y", 0.4113, 0.5566, 0.4171], ["O", 0.597, 0.2648, 0.1583], ["O", 0.2471, 0.6162, 0.5429], ["O", 0.4384, 0.0778, 0.5917], ["Y", 0.8388, 0.6373, 0.6327], ["Y", 0.2328, 0.946, 0.8024], ["Zr", 0.6762, 0.3453, 0.3134], ["O", 0.1328, 0.8695, 0.456], ["O", 0.6571, 0.4973, 0.2044], ["Y", 0.9621, 0.1119, 0.8962], ["Zr", 0.4731, 0.9434, 0.9719], ["O", 0.2675, 0.3951, 0.449], ["O", 0.6237, 0.8497, 0.0072], ["O", 0.7419, 0.0648, 0.6402], ["O", 0.3222, 0.068, 0.9162], ["Y", 0.1077, 0.5223, 0.413], ["O", 0.7182, 0.0414, 0.186], ["Zr", 0.6124, 0.7787, 0.4071], ["Y", 0.7991, 0.5884, 0.945], ["O", 0.5712, 0.2726, 0.6775], ["O", 0.087, 0.9505, 0.9399], ["O", 0.9032, 0.9671, 0.7802], ["Zr", 0.2176, 0.4878, 0.135], ["O", 0.4195, 0.6203, 0.7678], ["Zr", 0.6002, 0.0381, 0.5313], ["O", 0.9823, 0.6628, 0.2865], ["Y", 0.2832, 0.6533, 0.8966], ["O", 0.1187, 0.1207, 0.2111], ["O", 0.2481, 0.595, 0.2789], ["Zr", 0.7655, 0.8887, 0.1132], ["O", 0.7813, 0.7038, 0.449], ["O", 0.6238, 0.5277, 0.9384], ["O", 0.5717, 0.0919, 0.9291], ["O", 0.8806, 0.5378, 0.1304], ["Y", 0.2112, 0.0105, 0.0882], ["O", 0.0551, 0.264, 0.8049], ["O", 0.1461, 0.1685, 0.4696], ["O", 0.9329, 0.2006, 0.6], ["Zr", 0.1113, 0.2389, 0.6273], ["Zr", 0.9254, 0.0218, 0.6042], ["O", 0.5027, 0.9106, 0.7962], ["O", 0.438, 0.4555, 0.601], ["O", 0.9588, 0.6043, 0.8064], ["Y", 0.2637, 0.0152, 0.4938], ["O", 0.8893, 0.9996, 0.433], ["O", 0.4078, 0.9716, 0.1425], ["Y", 0.7039, 0.9457, 0.8161], ["O", 0.1396, 0.6442, 0.0441], ["O", 0.8058, 0.0015, 0.9757], ["Zr", 0.0346, 0.7497, 0.1368], ["O", 0.5607, 0.9521, 0.3787], ["O", 0.9625, 0.828, 0.6257], ["O", 0.1041, 0.4021, 0.0175], ["O", 0.7895, 0.4577, 0.3984], ["O", 0.4681, 0.3523, 0.8974], ["O", 0.3673, 0.1382, 0.3629], ["Y", 0.2203, 0.2552, 0.3064], ["O", 0.8844, 0.4105, 0.948], ["O", 0.4748, 0.7164, 0.306], ["O", 0.8435, 0.28, 0.2484], ["O", 0.9002, 0.7661, 0.007], ["O", 0.2975, 0.861, 0.6295], ["Y", 0.9437, 0.8142, 0.4043], ["Zr", 0.7929, 0.5906, 0.2788], ["Y", 0.4716, 0.7767, 0.6658], ["Zr", 0.9639, 0.8021, 0.8325], ["O", 0.3292, 0.3556, 0.1644], ["Y", 0.7203, 0.1779, 0.0227], ["Zr", 0.2708, 0.4642, 0.6537], ["O", 0.533, 0.6661, 0.5232], ["Y", 0.443, 0.2796, 0.5148], ["O", 0.1414, 0.7685, 0.7835], ["Y", 0.9231, 0.0959, 0.2532], ["O", 0.0114, 0.6454, 0.5234], ["O", 0.5175, 0.401, 0.3789], ["Y", 0.7656, 0.2777, 0.6744], ["O", 0.6297, 0.8641, 0.5782], ["O", 0.0855, 0.4064, 0.2503], ["Y", 0.5585, 0.4716, 0.7646], ["O", 0.7493, 0.4765, 0.6998], ["O", 0.205, 0.499, 0.8144], ["O", 0.7168, 0.7572, 0.2404], ["O", 0.0908, 0.4192, 0.6138], ["O", 0.7845, 0.7562, 0.7939], ["O", 0.2907, 0.2748, 0.677], ["Zr", 0.9488, 0.3685, 0.1183], ["O", 0.6204, 0.1874, 0.4176], ["O", 0.9329, 0.8979, 0.2068], ["O", 0.7921, 0.2035, 0.8429], ["Y", 0.5212, 0.0956, 0.25], ["Zr", 0.0377, 0.4338, 0.849], ["Y", 0.44, 0.1965, 0.8092], ["O", 0.1775, 0.8437, 0.1813], ["O", 0.1169, 0.0468, 0.6712], ["O", 0.3691, 0.579, 0.0633], ["O", 0.9247, 0.1911, 0.0646], ["Zr", 0.1407, 0.7561, 0.5951]]}, "run_times": ["r²SCAN and HSE06 on the channel's crystal in our DFT code (4 atoms): 11 s on 16 vCPUs (Intel Xeon).", "melt, quench and vibrations of the glass with PET-MAD, 6 runs (100 atoms): 1,414 to 1,990 s each on 4 vCPUs (AMD EPYC).", "r²SCAN relaxation of the glass in our DFT code, 6 runs (100 atoms): 198 to 527 s each on 16 vCPUs (AMD EPYC, Intel Xeon).", "levels of the glass in our DFT code, once with HSE06 and twice with dielectric-dependent PBE0, 6 runs (100 atoms): 188 to 588 s each on 16 vCPUs (AMD EPYC, Intel Xeon).", "melt and quench of the insulator on the channel with PET-MAD, 10 runs (285 atoms): 1,338 to 1,732 s each on 16 vCPUs (AMD EPYC, Intel Xeon).", "r²SCAN relaxation of the stack in our DFT code, 10 runs (375 atoms): 435 to 827 s each on 16 vCPUs (AMD EPYC, Intel Xeon)."]}